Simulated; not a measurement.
{"formula": "Ag2HgGeS4", "space_group": "I-42m", "property": "point defect", "of": {"defect": "Ge on Hg's site"}, "method": {"name": "r²SCAN supercell at one k-point, searched from several starting structures in PBEsol, corrected for its size, and set against HSE06's band edges", "program": "VASP 6.6.1, with our DFT code for the band edges and the permittivity, and pydefect 0.10.1 for the correction"}, "notes": ["Only the nearest neighbours are listed, so longer bonds may be left out.", "The remaining notes are on the crystal's structure and ground state.", "r²SCAN puts Cu's and Ag's filled d levels too high, so such a compound's gap is typically 0.6 to 1.1 eV too narrow, and can close."], "caution": "Some of these results are doubtful; see the notes after them.", "values": {"host_band_gap_eV": 1.23, "stable_charges": [2, 0], "further_charges_may_be_stable": true, "transition_levels": [{"charges": "+2/0", "above_valence_band_eV": 0.58, "below_conduction_band_eV": 0.64}], "formation_energy_with_fermi_level_at_valence_band_top_eV": {"+2": -0.33, "+1": 0.33, "0": 0.84}, "formation_energy_with_fermi_level_in_mid_gap_eV": 0.84, "growth_for_these_energies": {"favours_the_defect": "most", "chemical_potentials_from_elements_at_0_K_eV": {"Ge": -0.24, "Hg": 0.0}, "in_equilibrium_with": ["elemental Hg", "solid HgS from the Materials Project", "solid GeS₂ from the Materials Project"]}, "opposite_growth": {"chemical_potentials_from_elements_at_0_K_eV": {"Ge": -1.33, "Hg": -0.48}, "in_equilibrium_with": ["elemental S", "solid HgS from the Materials Project", "solid Ag₄HgGe₂S₇ from the Materials Project", "solid Ag₈GeS₆ from the Materials Project"], "adds_to_formation_energy_eV": 0.6}, "capture_of_a_carrier": {"charge_before": 1, "captures": "hole", "zero_phonon_line_eV": 0.66, "relaxation_energy_eV": 0.51, "mean_phonon_energy_meV": 24, "huang_rhys_factor": 21.6, "classical_barrier_to_nonradiative_capture_eV": 0.01, "emission_peak_if_radiative_eV": null, "emission_width_at_300_K_eV": null}}, "structure": {"cell": {"a": 5.627, "c": 11.701}, "sites": [["Ag", "4d", 0, 0.5, 0.25], ["Hg", "2a", 0, 0, 0], ["Ge", "2b", 0, 0, 0.5], ["S", "8i", 0.2232, 0.2232, 0.3837]], "relaxed_in": "r²SCAN", "starting_structure": "a calculated one from the Alexandria database"}, "ground_state": {"method": "r²SCAN", "program": "our DFT code", "energy_above_hull_meV_per_atom": 11, "magnetic_order": "none"}, "notes_on_the_results": {"notes": ["Charges from +2 to 0 were calculated, in a supercell of 48 atoms whose images lie 10.6 Å apart. There, at one mean-value k-point, away from Γ, VASP relaxed eleven defect structures with PBEsol, and then, with r²SCAN, the best at each charge that the defect held. A relaxation stops, often at its first step in the second functional, once it is predicted to gain under 4 meV more in the first or 8 meV in the second, and that gain is counted. One that runs out of steps may have up to 50 meV left. The size correction (after Kumagai and Oba) uses a static permittivity of 10.2 to 15.4 by axis, from our DFT code's perturbation theory with r²SCAN. That functional gives this crystal a direct gap of only 0.55 eV, so the permittivity is a rough one, from a coarse k-mesh that avoids the points of high symmetry.", "Aligned by the mean electrostatic potential, HSE06's valence-band top lies 0.46 eV below r²SCAN's, and its conduction-band bottom 0.23 eV above r²SCAN's, whose gap is 0.54 eV with the supercell's settings. These values leave out spin–orbit coupling, which narrows the ground state's gap by 0.03 eV. Unless it is said below, a deep level stays put while those edges move, so its depth changes by that edge's shift.", "The level (+2/0) takes more than one electron at once, but there the charge +1 lies 0.08 eV higher, so near that a negative U isn't shown.", "At a charge of +2, it has 4 S at 2.31 Å, where Hg had 4 S at 2.59 Å. At a charge of 0, it has 4 S at 2.57 Å, where Hg had 4 S at 2.59 Å, and lies 0.5 Å off the site.", "These energies put the crystal 2 meV per atom above its competing phases of other formulas, which is within the functional's error, so it is taken as level with them, which narrows the chemical potentials' range or fixes them.", "At a charge of +1 the defect can capture a hole from the valence-band top, which frees 0.66 eV. The atoms then move, by 3.5 amu^½ Å in mass-weighted distance, and give 0.51 eV to phonons, so the emission peaks at 0.15 eV. Of that relaxation, 0.06 eV is the correction for the cell's size, mostly for the ions' polarisation beyond it. The motion and its forces are only those within the cell. By the forces that set off that motion, the phonons' mean energy is 24 meV, and so the Huang–Rhys factor is 22. That makes the band 0.26 eV wide at half its height in the cold, and 0.40 eV at 300 K. The two states' parabolas cross 0.01 eV up, which is the classical barrier to capture without light. Any error in HSE06's gap passes into these energies. This capture is at the level (+2/+1), 0.66 eV above the valence-band top and 0.57 eV below the conduction-band bottom. That isn't among the levels above, since the state at a charge of +1 misses being stable by 0.08 eV where it comes nearest. In that state, with one unpaired electron and 72% of the atoms' spin on one Ge and four S, it has 4 S at 2.47 Å, where Hg had 4 S at 2.59 Å. Stiff modes rule the phonons' mean energy, so the Huang–Rhys factor is a lower bound. By these energies so much of what the capture frees goes to phonons that it would hardly give light, so its peak and width are only for information. In our tests in GaN, this method's emission peaks were 0.15 to 0.9 eV too low.", "No run was made at a negative charge, since the search stops where PBEsol shows no level of the defect's own for more electrons, so such a state isn't ruled out. Not every starting structure settled in the search for a distortion that traps an electron at a charge of +2, so a lower state at a charge of +1 may have been missed.", "With the Fermi level less than 0.16 eV above the valence-band top its energy is below zero, so it would form until it had pushed the Fermi level back.", "The remaining notes are on the crystal's structure and ground state.", "The crystal lies 11 meV per atom above another structure of this formula, one from the Materials Project in space group Pc."], "on_the_method": {"known_error": "This sort of defect wasn't checked systematically, but donors' levels deeper than 0.1 eV were 0.4 eV from measured ones on average, and anion vacancies' 0.6 eV; formation energies were 0.5 eV off for Schottky and Frenkel pairs, nearly all in halides, and a like calculation of neutral oxygen vacancies was 0.8 eV off."}}, "run_times": {"this_property": ["Our DFT code, HSE06 single point with band energies (8 atoms, 75 k-points, bands at 3 k-points): 53 s on 16 vCPUs (AMD EPYC).", "Our DFT code, r²SCAN single point with band energies (8 atoms, 5×5×5 k-mesh, bands at 4 k-points): 11 s on 4 vCPUs (AMD EPYC).", "Our DFT code, r²SCAN DFPT permittivity and Born charges with their ground state (8 atoms, 75 k-points): 4.5 min on 4 vCPUs (AMD EPYC).", "Our DFT code, r²SCAN DFPT Γ-point phonons with their ground state (8 atoms, 75 k-points): 8.2 min on 16 vCPUs (AMD EPYC).", "pydefect, finite-size charge corrections, 10 runs: 2 to 3 s each on 4 vCPUs (AMD EPYC), summing to 22 s.", "Its runs, timed or not, include those on the perfect crystal, and any on an element, but not those behind its hull of competing phases."]}}